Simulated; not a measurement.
{"formula": "Ca2BrCl3", "space_group": "C2/m", "property": "band gap", "method": {"name": "HSE06, without phonons or spin–orbit coupling, but for the values that name the coupling", "program": "dft"}, "notes": ["Coordinates of k are in the reciprocal axes of the conventional cell."], "structure": {"cell": {"a": 16.473, "b": 4.148, "c": 11.64, "beta": 121.57}, "sites": [["Ca", "4i", 0.1286, 0, 0.3671], ["Ca", "4i", 0.3762, 0, 0.1057], ["Br", "4i", 0.065, 0, 0.6936], ["Cl", "4i", 0.1971, 0, 0.0733], ["Cl", "4i", 0.3175, 0, 0.4525], ["Cl", "4i", 0.4345, 0, 0.8176]], "relaxed_in": "r²SCAN+rVV10", "starting_structure": "a calculated one from the Alexandria database"}, "values": {"band_gap_eV": 6.34, "gap_type": "indirect", "valence_top_at": "Γ", "conduction_bottom_at": "zone-boundary point k = (1, 0, 0)", "least_direct_gap_eV": 6.46, "least_direct_gap_at": "Γ", "band_gap_with_spin_orbit_eV": 6.28}, "ground_state": {"method": "r²SCAN+rVV10", "program": "dft", "energy_above_hull_meV_per_atom": 23, "band_gap_eV": 5.41, "magnetic_order": "none"}, "notes_on_the_results": {"notes": ["The gap with spin–orbit coupling is HSE06's, less the 0.06 eV that the coupling takes from the gap in r²SCAN on this structure."], "on_the_method": {"known_error": "In our tests on 19 halides to which it gave over 6 eV, HSE06 was 2 eV narrower than the measured gap on average."}}, "run_times": {"this_property": ["HSE06 single point with band energies (12 atoms, 24 k-points, bands at 4 k-points): 22 s on 16 vCPUs (Intel Xeon).", "r²SCAN single point, 2 runs (12 atoms): 20 s (36 k-points) and 35 s (120 k-points) on 4 vCPUs (Intel Xeon).", "r²SCAN single point with band energies (12 atoms, 36 k-points, bands at 51 k-points): 9 s on 16 vCPUs (Intel Xeon).", "r²SCAN single point with band energies, 2 runs (12 atoms, 36 k-points): 21 s (bands at 11 k-points) and 40 s (bands at 21 k-points) on 4 vCPUs (Intel Xeon).", "r²SCAN+SOC single point with band energies (12 atoms, 36 k-points, with a search for the band edges over many further k-points): 20 s on 16 vCPUs (Intel Xeon).", "Together these used 21 vCPU-minutes.", "Of these, the runs added for a study of the band edges with spin–orbit coupling (methods run: r²SCAN, r²SCAN+SOC) used 15 vCPU-minutes.", "A calculation may also rest on runs that weren't added for it."]}}